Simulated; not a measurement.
{"formula": "Pb3Zr2TiO9", "space_group": "Cm", "property": "elastic stiffness", "method": {"name": "r²SCAN, from the stresses under strains of about 1% with the atoms relaxed, at 0 K", "program": "dft", "known_error": "In our tests of r²SCAN on semiconductors and insulators without moments, the bulk modulus was typically 6% from the measured one (167 crystals), and the shear modulus 4%, mostly too high (57)."}, "notes": ["The constants are the independent ones, in Voigt's notation, with x along a and y in the plane of a and b.", "The first three moduli are a polycrystal's, as Hill's means of Reuss's and Voigt's bounds, and they give the sound speeds and the Debye temperature. The hydrostatic bulk modulus is a single crystal's, in the limit of zero pressure. The minimum conductivity is Cahill's estimate of what vibrations alone would carry in the same solid fully disordered, at high temperature, and isn't the crystal's.", "An elastically stable crystal can still have unstable vibrations.", "The values leave out spin–orbit coupling.", "The remaining notes are on the crystal's structure and ground state.", "In a wide-gap oxide of Ti, V, Nb, Ta, Mo or W, the gap in r²SCAN is typically 0 to 15% below the measured edge of absorption, by our tests.", "With spin–orbit coupling a gap in r²SCAN is usually too narrow, so it needn't be nearer the real one than the gap without."], "values": {"bulk_modulus_GPa": 121, "shear_modulus_GPa": 48.8, "young_modulus_GPa": 129, "poisson_ratio": 0.32, "elastically_stable": true, "elastic_constants_GPa": {"C11": 158, "C12": 63.3, "C13": 101, "C22": 229, "C23": 98.1, "C33": 206, "C44": 69.3, "C55": 67.9, "C66": 24.5, "C15": 1.4, "C25": 9.1, "C35": 20.0, "C46": 11.5}, "density_g_per_cm3": 7.8, "hydrostatic_bulk_modulus_GPa": 119, "bulk_modulus_bounds_GPa": [119, 124], "shear_modulus_bounds_GPa": [43.2, 54.4], "universal_anisotropy_index": 1.4, "bulk_over_shear_modulus": 2.49, "young_moduli_along_x_y_z_GPa": [107, 180, 121], "linear_compressibilities_along_x_y_z_per_TPa": [4.26, 2.52, 1.66], "longitudinal_sound_speed_km_per_s": 4.89, "transverse_sound_speed_km_per_s": 2.5, "mean_sound_speed_km_per_s": 2.8, "debye_temperature_K": 345, "minimum_lattice_thermal_conductivity_W_per_m_K": 0.94}, "structure": {"cell": {"a": 5.96, "b": 5.84, "c": 12.179, "beta": 90.65}, "sites": [["Pb", "2a", 0, 0, 0], ["Pb", "2a", 0.0036, 0, 0.3425], ["Pb", "2a", 0.0024, 0, 0.6864], ["Zr", "2a", 0.4472, 0, 0.1843], ["Zr", "2a", 0.4486, 0, 0.5276], ["Ti", "2a", 0.4715, 0, 0.8564], ["O", "2a", 0.3997, 0, 0.0159], ["O", "2a", 0.403, 0, 0.7053], ["O", "2a", 0.4046, 0, 0.3602], ["O", "4b", 0.1586, 0.2517, 0.8633], ["O", "4b", 0.1656, 0.2363, 0.1965], ["O", "4b", 0.1679, 0.2369, 0.5393]], "relaxed_in": "r²SCAN", "starting_structure": "a calculated one from the Materials Project"}, "ground_state": {"method": "r²SCAN", "program": "dft", "energy_above_hull_meV_per_atom": 32, "magnetic_order": "none"}, "run_times": {"this_property": ["r²SCAN relaxation in a fixed cell for the elastic constants, 9 runs (15 atoms, 100 k-points): from 15 s (4 steps) to 42 s (8 steps) on 16 vCPUs (AMD EPYC), summing to 4.2 min."]}}